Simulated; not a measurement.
{"formula": "CaLa2Mg", "space_group": "Immm", "property": "electric field gradients and quadrupole couplings", "method": {"name": "r²SCAN", "program": "dft", "known_error": "In our tests on 74 crystals, 83 quadrupole couplings of various elements lay typically 10% from the measured ones, and within 25% four times in five, though small ones can be far off."}, "notes": ["The gradients are for atoms at rest. Vzz is the tensor's principal value of largest size. A coupling is the size of eQVzz/h, for the isotope's tabulated quadrupole moment Q (Stone, IAEA, INDC(NDS)-0833, 2021)."], "caution": "Some of these results are doubtful; see the notes after them.", "structure": {"cell": {"a": 3.87, "b": 5.684, "c": 12.675}, "sites": [["Ca", "2a", 0, 0, 0], ["La", "4j", 0.5, 0, 0.2807], ["Mg", "2c", 0.5, 0.5, 0]], "relaxed_in": "r²SCAN", "starting_structure": "a calculated one from the Alexandria database"}, "values": {"sites": {"Ca": {"Vzz_1e21_V_per_m2": 1.67, "asymmetry": 0.95, "isotope": "43Ca", "quadrupole_coupling_size_MHz": 1.65, "highest_NQR_line_MHz": 0.319}, "La": {"Vzz_1e21_V_per_m2": -15.6, "asymmetry": 0.85, "Vzz_axis": "along c", "isotope": "139La", "quadrupole_coupling_size_MHz": 77.7, "highest_NQR_line_MHz": 15.3}, "Mg": {"Vzz_1e21_V_per_m2": 0.19, "asymmetry": 0.97, "isotope": "25Mg", "quadrupole_coupling_size_MHz": 0.904, "highest_NQR_line_MHz": 0.24}}}, "ground_state": {"method": "r²SCAN", "program": "dft", "energy_above_hull_meV_per_atom": 53, "magnetic_order": "none"}, "notes_on_the_results": {"notes": ["At Ca and Mg, a coarser mesh of k-points may change the gradient by up to a quarter, or by 0.04 × 10²¹ V/m² where it is small.", "Where the asymmetry is near 1, Vzz's sign and axis say little."]}, "run_times": {"this_property": ["r²SCAN single point with electric field gradients, 2 runs (4 atoms): 13 s (3,000 k-points) and 23 s (8,192 k-points) on 16 vCPUs."]}}